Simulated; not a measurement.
{"formula": "C14H16N2OS", "space_group": "P2_1", "property": "relaxed structure and formation energy", "method": {"name": "r²SCAN+rVV10", "program": "dft", "known_error": "On molecular and organic crystals with hydrogen in our tests, none with a Hubbard U, it put 14 formation energies 0.1 eV per atom below their measured enthalpies, and made volumes 5% too small, on average. Its competing phases and elements may have used any of our builds. Put on one zero, their energies agreed within 0.13 meV per atom in nine of ten, but about one magnetic run in fifty ended in another state."}, "notes": ["The hull is built from a list of measured and predicted phases of these elements, in the same method. Most of those were relaxed by a learned potential and then loosely by DFT, which in a few left the potential's cell as it was.", "The formation energy leaves out zero-point energy, which matters with so much hydrogen.", "The cohesive energy is relative to free atoms, and not to free molecules.", "An organic compound can lie far above the hull and still keep, since its bonds change only over high barriers.", "The groups are judged by their atoms' distances, and leave out bonds to metals.", "A label such as C1 counts that element's sites, in the structure's order.", "The formation energy is relative to graphite, H₂ molecules, O₂ molecules, N₂ molecules and orthorhombic S₈.", "Our list of phases has no other structure of this formula, so none was compared.", "In a crystal of molecules, the gap in r²SCAN+rVV10 was typically 35 to 45% narrower than by G₀W₀ in our tests."], "values": {"formation_energy_eV_per_atom": -0.038, "energy_above_hull_meV_per_atom": 235, "cohesive_energy_eV_per_atom": 4.77, "band_gap_eV": 2.88, "gap_is_direct": true, "least_direct_gap_eV": 2.88, "density_g_per_cm3": 1.34, "volume_Å3_per_atom": 9.52, "magnetic_order": "none", "covalent_groups_of_non_metals_per_formula_unit": {"C14H16N2OS": 1}, "dimensions_of_bonding": 0, "is_polar": true, "nearest_neighbours_Å": {"C–H": 1.08, "C–N": 1.28, "C–C": 1.37, "O–N": 1.38, "C–S": 1.71}, "neighbours": {"C1, C2, C3, C5 and C7": "1 H at 1.08 to 1.09 Å and 2 C at 1.39 Å (C–C–C 120 to 121°)", "C4": "3 C (2 at 1.39 and 1 at 1.50 Å)", "C6": "1 H at 1.09 Å, 1 O at 1.45 Å and 2 C at 1.50 and 1.52 Å", "C8 and C11": "1 H at 1.08 to 1.09 Å, 1 N at 1.28 to 1.36 Å and 1 C at 1.37 to 1.44 Å (N–C–C 116 to 119°)", "C9 and C10": "2 H at 1.09 to 1.10 Å (107° apart) and 2 C at 1.52 Å (C–C–C 111 to 115°)", "C12": "1 H at 1.08 Å, 1 C at 1.37 Å and 1 S at 1.71 Å (C–C–S 110°)", "C13": "1 N at 1.32 Å, 1 C at 1.44 Å (N–C–C 123°) and 1 S at 1.74 Å", "C14": "3 H at 1.09 Å and 1 C at 1.52 Å", "H1, H2, H3, H4, H5, H6, H7, H8, H9, H10, H11, H12, H13, H14, H15 and H16": "1 C at 1.08 to 1.10 Å", "O": "1 N at 1.38 Å and 1 C at 1.45 Å (N–O–C 110°)", "N1": "1 C at 1.28 Å and 1 O at 1.38 Å (C–N–O 112°)", "N2": "2 C at 1.32 and 1.36 Å (110° apart)", "S": "2 C at 1.71 and 1.74 Å (89° apart)"}, "lowest_mixture_of_other_formulas": [{"formula": "C", "share_of_atoms": 0.368}, {"formula": "(NH4)2S", "space_group": "Fm-3m", "share_of_atoms": 0.324, "formation_energy_eV_per_atom": -0.377, "structure_is_from": "OQMD"}, {"formula": "CH4", "space_group": "I-43m", "share_of_atoms": 0.221, "formation_energy_eV_per_atom": -0.258, "structure_is_from": "the Materials Project"}, {"formula": "H2O", "space_group": "R-3", "share_of_atoms": 0.088, "formation_energy_eV_per_atom": -1.067, "structure_is_from": "the Materials Project"}], "energy_above_that_mixture_meV_per_atom": 235}, "structure": {"cell": {"a": 8.761, "b": 7.547, "c": 10.435, "beta": 110.31}, "sites": [["C", "2a", 0.0019, 0, 0.2086], ["C", "2a", 0.0313, 0.6713, 0.8416], ["C", "2a", 0.0271, 0.452, 0.6732], ["C", "2a", 0.0936, 0.7963, 0.7745], ["C", "2a", 0.0908, 0.5754, 0.6063], ["C", "2a", 0.1319, 0.9792, 0.8344], ["C", "2a", 0.1235, 0.7474, 0.6568], ["C", "2a", 0.2651, 0.5923, 0.2099], ["C", "2a", 0.281, 0.9813, 0.9636], ["C", "2a", 0.3317, 0.1641, 0.0254], ["C", "2a", 0.3225, 0.1848, 0.5834], ["C", "2a", 0.3716, 0.2371, 0.4782], ["C", "2a", 0.4148, 0.6437, 0.3149], ["C", "2a", 0.4731, 0.15, 0.1603], ["H", "2a", -0.0079, 0.2085, 0.0668], ["H", "2a", -0.0021, 0.3188, 0.6334], ["H", "2a", 0.0501, 0.904, 0.1554], ["H", "2a", 0.1147, 0.538, 0.5145], ["H", "2a", 0.147, 0.0723, 0.7593], ["H", "2a", 0.174, 0.8438, 0.6054], ["H", "2a", 0.197, 0.1831, 0.5776], ["H", "2a", 0.2283, 0.2294, 0.0415], ["H", "2a", 0.2675, 0.5664, 0.1078], ["H", "2a", 0.2577, 0.8939, 0.0388], ["H", "2a", 0.2968, 0.2823, 0.3779], ["H", "2a", 0.3651, 0.2459, 0.9524], ["H", "2a", 0.3809, 0.9214, 0.9387], ["H", "2a", 0.4406, 0.0658, 0.2323], ["H", "2a", 0.4199, 0.5907, 0.8539], ["H", "2a", 0.5095, 0.2794, 0.2082], ["O", "2a", 0.0011, 0.5414, 0.125], ["N", "2a", 0.135, 0.578, 0.2394], ["N", "2a", 0.4423, 0.1327, 0.6998], ["S", "2a", 0.4218, 0.7222, 0.4733]], "relaxed_in": "r²SCAN+rVV10", "before_relaxation": {"source": "a measured one from the Crystallography Open Database", "space_group": "P2_1", "cell": {"a": 9.087, "b": 7.841, "c": 10.648, "beta": 111.95}, "sites": [["C", "2a", 0.0042, 0, 0.2177], ["C", "2a", 0.0219, 0.666, 0.8311], ["C", "2a", 0.0336, 0.456, 0.6726], ["C", "2a", 0.0857, 0.785, 0.7712], ["C", "2a", 0.096, 0.574, 0.6133], ["C", "2a", 0.1216, 0.963, 0.8322], ["C", "2a", 0.1228, 0.738, 0.6627], ["C", "2a", 0.2575, 0.576, 0.2105], ["C", "2a", 0.2729, 0.967, 0.9599], ["C", "2a", 0.3248, 0.143, 0.0179], ["C", "2a", 0.3412, 0.174, 0.5938], ["C", "2a", 0.3771, 0.228, 0.4896], ["C", "2a", 0.4075, 0.63, 0.3124], ["C", "2a", 0.4637, 0.133, 0.1496], ["H", "2a", 0.0043, 0.1947, 0.0936], ["H", "2a", 0.0163, 0.3401, 0.6385], ["H", "2a", 0.0479, 0.9151, 0.1761], ["H", "2a", 0.1208, 0.5414, 0.5371], ["H", "2a", 0.1332, 0.0366, 0.7669], ["H", "2a", 0.1675, 0.817, 0.6212], ["H", "2a", 0.2351, 0.1741, 0.5902], ["H", "2a", 0.2391, 0.1948, 0.0323], ["H", "2a", 0.2513, 0.5478, 0.1215], ["H", "2a", 0.2551, 0.8977, 0.0273], ["H", "2a", 0.3037, 0.2661, 0.4055], ["H", "2a", 0.3538, 0.205, 0.9553], ["H", "2a", 0.3563, 0.9157, 0.9386], ["H", "2a", 0.4345, 0.0685, 0.2133], ["H", "2a", 0.4508, 0.5742, 0.864], ["H", "2a", 0.4954, 0.2424, 0.1827], ["O", "2a", 0.0025, 0.524, 0.127], ["N", "2a", 0.135, 0.563, 0.2395], ["N", "2a", 0.4593, 0.117, 0.7036], ["S", "2a", 0.4217, 0.711, 0.4657]]}}, "measured": ["Measured at 293 K: a = 9.087 Å, b = 7.841 Å, c = 10.648 Å and β = 111.95° (Hunt et al., Journal of the Chemical Society, Perkin Transactions 1, 1999; COD 7213169). The relaxed volume is 8.1% smaller. In the measured cell, the relaxed fractional coordinates put every atom but H within 0.17 Å of its measured place, and every H within 0.33 Å. A measured place of H is often rough, above all where it was found with X-rays, which hardly see H and put it too near the atom that it is bonded to. One C atom's nearest N in the measured crystal lies at 1.29 Å, and in the relaxed one those two lie 1.32 Å apart. Either the calculation or the measurement may be at fault, since published coordinates are often much less sure than the cell."], "notes_on_the_results": {"notes": ["DFT reaches this structure both by itself and after a learned potential has taken the relaxation's first steps. No distortion of lower symmetry was looked for, except any that an order of spins or orbitals brings, so the crystal may be unstable against one.", "Its volume ends 8% smaller than in the measured structure from which it began. The calculation leaves out thermal and zero-point expansion.", "The strongest bonds, judged by their lengths, form separate C₁₄H₁₆ON₂S groups, and the shortest contact between those is H–H at 2.18 Å. Between atoms other than H it is C–O at 3.21 Å.", "No moments survive from a start with parallel spins.", "The band gap is direct, at Γ. The valence bands are as high at the zone-boundary point k = (0.5, 0, 0), to within 0.01 eV. Here k is in the reciprocal axes of the conventional cell."]}, "run_times": {"relaxation_and_ground_state": ["The learned potential PET-MAD, first guess at the structure, which DFT may not use (68 atoms): 48 s on 4 vCPUs (AMD EPYC).", "r²SCAN+rVV10 single point, 2 runs (68 atoms, 18 k-points, spin-polarised): 21 to 45 s each on 16 vCPUs.", "r²SCAN+rVV10 relaxation, 3 runs (68 atoms): from 31 s (72 k-points, 2 steps) to 46 s (18 k-points, 13 steps) on 16 vCPUs (AMD EPYC), summing to 1.9 min.", "r²SCAN+rVV10 single point with band energies, 2 runs (68 atoms, 18 k-points): 22 s (bands at 23 k-points) and 36 s (bands at 68 k-points) on 16 vCPUs (AMD EPYC).", "Together these used 66 vCPU-minutes."]}}